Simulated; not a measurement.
{"formula": "PdAu3Bi4", "space_group": "Pmm2", "property": "orbital make-up of the electronic states", "method": {"name": "r²SCAN, with Löwdin's projections of the states", "program": "our DFT code", "known_error": "In our tests on 61 crystals, our DFT code and VASP agreed within 0.05 eV on a centre and 1 point on a share nine times in ten, but another choice of orbitals often changes a share by 10 to 60% of itself, and typically moves a centre by 0.1 eV, or by 0.3 for an early metal's d and 0.7 for a metal's p."}, "notes": ["Our DFT code projects the states on free atoms' orbitals, made orthogonal by Löwdin's method, and our own script averages over energy, so counts and shares are approximate.", "A shell's centre is the mean energy of the middle 80% of its filled states, over all its element's atoms, and its marks are the means around their 10% and 90% points. Its count includes its share of the bonds, so a formally empty shell has one too.", "Energies are from the Fermi level, and states are counted down to −12 eV, or −17 for Bi 6s and Bi 6p. A shell may have gaps between its marks, so its centre is a mean and needn't be a level. Weight in a distant band can pull a mark far out, and the centre too.", "Densities of states are of both spins, and are converged to about 5%, except beside narrow peaks and in dips. Those at the Fermi level are averaged over about 0.1 eV, so beside a steep edge they take in its tail.", "The rest of the states lies in shells that aren't named, such as most elements' outer s, or in no orbital, as between the atoms. Most metals' empty p shells aren't projected on, so their neighbours' counts and shares take in part of that weight.", "These states are calculated without spin–orbit coupling, which would split Au 5d and Bi 6p."], "structure": {"cell": {"a": 4.104, "b": 4.219, "c": 10.928}, "sites": [["Pd", "1a", 0, 0, 0], ["Au", "1b", 0, 0.5, 0.1771], ["Au", "1c", 0.5, 0, 0.491], ["Au", "1d", 0.5, 0.5, 0.6745], ["Bi", "1a", 0, 0, 0.7446], ["Bi", "1b", 0, 0.5, 0.4434], ["Bi", "1c", 0.5, 0, 0.2184], ["Bi", "1d", 0.5, 0.5, 0.9444]], "relaxed_in": "r²SCAN", "starting_structure": "a calculated one from the Alexandria database"}, "values": {"filled_shells": {"Pd 4d": {"electrons_per_atom": 9.4, "centre_eV": -2.87, "lower_mark_eV": -4.6, "upper_mark_eV": -1.6}, "Au 5d": {"electrons_per_atom": 9.7, "centre_eV": -4.7, "lower_mark_eV": -5.7, "upper_mark_eV": -3.2}, "Bi 6s": {"electrons_per_atom": 1.9, "centre_eV": -10.94, "lower_mark_eV": -12.4, "upper_mark_eV": -4.3}, "Bi 6p": {"electrons_per_atom": 3.2, "centre_eV": -3.31, "lower_mark_eV": -6.4, "upper_mark_eV": -0.5}}, "states_at_the_fermi_level_per_eV_per_atom": 0.48, "mean_states_per_eV_per_atom_in_ranges_from_the_fermi_level": {"−1.5 to 0 eV": 0.49, "−0.3 to 0 eV": 0.46, "0 to 0.3 eV": 0.44, "0 to 1.5 eV": 0.39}, "shares_at_the_fermi_level_percent": {"Bi 6p": 66, "Au 5d": 9, "Pd 4d": 7, "Bi 6s": 4, "the rest": 15}, "states_at_the_fermi_level_per_eV_per_atom_of_its_element": {"Pd 4d": 0.26, "Au 5d": 0.11, "Bi 6s": 0.035, "Bi 6p": 0.63}}, "ground_state": {"method": "r²SCAN", "program": "our DFT code", "energy_above_hull_meV_per_atom": 36, "magnetic_order": "none"}, "notes_on_the_results": {"notes": ["Within 1.5 eV of the Fermi level the density of states, per eV and atom and averaged over about 0.1 eV, is highest (0.56) at −1.30 eV. Within 1.5 eV of the Fermi level it is lowest (0.37) at +0.45 eV."]}, "run_times": {"this_property": ["Our DFT code, r²SCAN single point with density of states (8 atoms, 324 k-points, 1,536-point k-mesh for the density of states): 52 s on 16 vCPUs (AMD EPYC)."]}}